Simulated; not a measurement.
{"formula": "W2FeIr9", "space_group": "P4/mmm", "property": "orbital make-up of the electronic states", "method": {"name": "r²SCAN, with Löwdin's projections of the states", "program": "our DFT code", "known_error": "In our tests on 61 crystals, our DFT code and VASP agreed within 0.05 eV on a centre and 1 point on a share nine times in ten, but another choice of orbitals often changes a share by 10 to 60% of itself, and typically moves a centre by 0.1 eV, or by 0.3 for an early metal's d and 0.7 for a metal's p."}, "notes": ["Our DFT code projects the states on free atoms' orbitals, made orthogonal by Löwdin's method, and our own script averages over energy, so counts and shares are approximate.", "A shell's centre is the mean energy of the middle 80% of its filled states, over all its element's atoms, and its marks are the means around their 10% and 90% points. Its count includes its share of the bonds, so a formally empty shell has one too.", "Energies are from the Fermi level, and states are counted down to −12 eV, or −17 for W 5d. A shell may have gaps between its marks, so its centre is a mean and needn't be a level. Weight in a distant band can pull a mark far out, and the centre too.", "Densities of states are of both spins, and are converged to about 5%, except beside narrow peaks and in dips. Those at the Fermi level are averaged over about 0.1 eV, so beside a steep edge they take in its tail.", "The rest of the states lies in shells that aren't named, such as most elements' outer s, or in no orbital, as between the atoms. Most metals' empty p shells aren't projected on, so their neighbours' counts and shares take in part of that weight.", "These states are calculated without spin–orbit coupling, which would split Ir 5d and W 5d.", "These calculations were built for searches that have targets. A number that is said to meet or count for no target, or not to be judged, is one that we don't rely on.", "The remaining notes are on the crystal's structure and ground state.", "r²SCAN can give a metal moments that are too large, or that the real one lacks, and can choose the wrong order."], "values": {"filled_shells": {"W 5d": {"electrons_per_atom": 4.8, "centre_eV": -4.15, "lower_mark_eV": -7.1, "upper_mark_eV": -1.3}, "Fe 3d": {"electrons_per_atom": 6.4, "centre_eV": -3.86, "lower_mark_eV": -5.9, "upper_mark_eV": -1.2}, "Ir 5d": {"electrons_per_atom": 7.9, "centre_eV": -3.79, "lower_mark_eV": -6.7, "upper_mark_eV": -1.1}}, "states_at_the_fermi_level_per_eV_per_atom": 0.34, "mean_states_per_eV_per_atom_in_ranges_from_the_fermi_level": {"−1.5 to 0 eV": 0.8, "−0.3 to 0 eV": 0.49, "0 to 0.3 eV": 0.35, "0 to 1.5 eV": 0.85}, "shares_at_the_fermi_level_percent": {"Ir 5d": 74, "W 5d": 11, "Fe 3d": 6, "the rest": 9}, "states_at_the_fermi_level_per_eV_per_atom_of_its_element": {"W 5d": 0.22, "Fe 3d": 0.26, "Ir 5d": 0.34}}, "structure": {"cell": {"a": 3.854, "c": 11.562}, "sites": [["W", "2g", 0, 0, 0.3265], ["Fe", "1a", 0, 0, 0], ["Ir", "1c", 0.5, 0.5, 0], ["Ir", "2e", 0, 0.5, 0.5], ["Ir", "2h", 0.5, 0.5, 0.3343], ["Ir", "4i", 0, 0.5, 0.1692]], "relaxed_in": "r²SCAN", "starting_structure": "a calculated one from the Alexandria database"}, "ground_state": {"method": "r²SCAN", "program": "our DFT code", "energy_above_hull_meV_per_atom": 0, "magnetic_order": "antiferromagnetic"}, "repeats": [{"of": "the analysis of the shells", "report": ["Our own script projected VASP's r²SCAN states of our DFT code's structure on free atoms' orbitals, made orthogonal by Löwdin's method, so counts and shares are approximate.", "Against our DFT code on the same structure, VASP finds moments that differ by up to 6.95 μB.", "This run departs from the one that found the crystal's state: a moment differs by 6.96 μB. So one of the two isn't converged, or they are in different states. Both runs are VASP's, so its figures, which follow, aren't judged. Filled states per atom, of the shells that this analysis covers, with their centre, and in brackets their mean energies around the 10% and the 90% mark: W 5d, 4.8 electrons at −4.14 eV (−7.07 to −1.28); Fe 3d, 6.4 electrons at −3.86 eV (−5.89 to −1.19); Ir 5d, 7.9 electrons at −3.78 eV (−6.65 to −1.06). Energies are from the Fermi level, and states are counted down to −12 eV, or −17 for W 5d. A shell may have gaps between its marks, and a little weight in a distant band can pull either one far out."]}, {"of": "the analysis of the Fermi level", "report": ["Our own script projected VASP's r²SCAN states of our DFT code's structure on free atoms' orbitals, made orthogonal by Löwdin's method, so counts and shares are approximate.", "Against our DFT code on the same structure, VASP finds moments that differ by up to 6.95 μB.", "This run departs from the one that found the crystal's state: a moment differs by 6.96 μB. So one of the two isn't converged, or they are in different states. Both runs are VASP's, so its figures, which follow, aren't judged. States at the Fermi level, per eV and per atom of each element: W 5d 0.230, Fe 3d 0.264 and Ir 5d 0.349. So the states there are 11% W 5d, 6% Fe 3d, 74% Ir 5d and 9% in other orbitals. All the states, of both spins, per eV and atom: 0.356 at the Fermi level. Below it they average 0.488 over 0.3 eV and 0.798 over 1.5 eV, and above it 0.348 and 0.847. Within 1.5 eV of the Fermi level, and averaged over about 0.1 eV, that density is highest (1.26) at +1.30 eV. It is lowest (0.32) at +0.05 eV."]}], "notes_on_the_results": {"notes": ["Within 1.5 eV of the Fermi level the density of states, per eV and atom and averaged over about 0.1 eV, is highest (1.26) at +1.30 eV. Within 1.5 eV of the Fermi level it is lowest (0.32) at +0.05 eV."]}, "run_times": {"this_property": ["Our DFT code, r²SCAN single point with density of states (24 atoms, 135 k-points, 918-point k-mesh for the density of states, spin-polarised): 2.0 min on 16 vCPUs (AMD EPYC)."]}}